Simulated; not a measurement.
{"formula": "LaAu2", "space_group": "P6/mmm", "property": "Mössbauer parameters", "of": {"nucleus": "197Au"}, "method": {"name": "r²SCAN", "program": "dft", "known_error": "Those of linear gold(I) were 11 to 38% too small, and those of square-planar gold(III) up to 1.9 mm/s off, most of all where the measured one is near zero."}, "notes": ["Spin–orbit coupling is left out, which can move the gradients at and beside Au. In our tests it moved some heavy elements' by next to nothing, and Bi's in Bi₂Se₃ by over half.", "The line was fitted to shifts from −1.47 to +2.45 mm/s, so one outside that range may be further off."], "structure": {"cell": {"a": 4.757, "c": 3.721}, "sites": [["La", "1a", 0, 0, 0], ["Au", "2d", "1/3", "2/3", 0.5]], "relaxed_in": "r²SCAN", "starting_structure": "a calculated one from the Alexandria database"}, "values": {"sites": {"Au": {"isomer_shift_mm_per_s": null, "quadrupole_splitting_mm_per_s": 3.77, "Vzz_1e21_V_per_m2": 35.6, "asymmetry": 0, "Vzz_axis": "along c"}}}, "ground_state": {"method": "r²SCAN", "program": "dft", "energy_above_hull_meV_per_atom": 0, "magnetic_order": "none"}, "notes_on_the_results": {"notes": ["The parameters are for atoms at rest. Velocities are for the γ ray of 77.3 keV. The splitting has the sign of eQVzz, for the ground level's tabulated quadrupole moment Q of +547 mb (Stone, IAEA, INDC(NDS)-0833, 2021).", "At Au the isomer shift comes out as +4.96 mm/s.", "By Löwdin's projections in the DFT code, Au's d orbitals hold 9.66 electrons, and dxy + dx²−y² − (dxz + dyz)/2 − dz² is −0.02, with z along the axis of Vzz. These counts move charge from anions to cations, so they compare only between sites with like neighbours, and to about 0.03 electron. A positive imbalance makes Vzz more positive, but uneven p orbitals, which aren't counted, often outweigh it.", "The isomer shift is against a source in Pt, from the density at the nucleus by a straight line that is fitted to the measured shifts of 12 sites. It misses those by nearly a fifth of their range, so the shift isn't given as a value.", "The remaining notes are on the crystal's structure and ground state.", "The crystal's relaxation began in space group C2/m with 6 atoms in the primitive cell, and ended within 0.03 Å of the higher symmetry of space group P6/mmm."]}, "run_times": {"this_property": ["r²SCAN single point with electric field gradients (3 atoms, 17,280 k-points): 63 s on 4 vCPUs (Intel Xeon).", "r²SCAN single point with electric field gradients on a coarser k-mesh as a check (3 atoms, 6,358 k-points): 33 s on 4 vCPUs (Intel Xeon).", "r²SCAN single point (3 atoms, 3,528 k-points): 18 s on 4 vCPUs (Intel Xeon).", "Together these used 7.6 vCPU-minutes."]}}